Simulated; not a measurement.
{"formula": "RuSb2", "space_group": "Pnnm", "property": "sound speeds, the Debye temperature, and rough estimates of the thermal conductivity", "method": {"name": "Christoffel's equation for sound, starting from the crystal as relaxed in LAK", "program": "VASP 6.6.1", "run_in": "LAK", "by_quantity": ["Debye temperature, longitudinal speed of sound, transverse speed of sound: LAK, from the elastic constants"], "in_general": "The elastic constants, from strained cells in the ground state's own method, give the speeds and the Debye temperature. Cahill's model gives the conductivity of a glass, and Slack's formula a rough one for the crystal, with no scattering calculated and the anharmonicity guessed from Poisson's ratio. In our test on 51 measured crystals, with r²SCAN's elastic constants, Slack's was typically off by a factor of 2.6, either way. The ground state's own program gives the stresses. Our own scripts fit the elastic constants to them, and apply the published formulas."}, "values": {"longitudinal_sound_speed_of_a_polycrystal_in_km/s": 4.96, "shear_sound_speed_of_a_polycrystal_in_km/s": 3.03, "Debye_mean_of_the_sound_speeds_in_km/s": 3.32, "highest_sound_speed_in_any_direction_in_km/s": 5.53, "lowest_sound_speed_in_any_direction_in_km/s": 2.37, "acoustic_impedance_of_a_polycrystal_in_MRayl": 41.7, "Debye_temperature_from_the_elastic_constants_in_K": 349, "least_lattice_thermal_conductivity_at_300_K_by_Cahill's_model_in_W/(m_K)": 0.71, "lattice_thermal_conductivity_at_300_K_by_Slack's_formula_in_W/(m_K)": 27.5}, "structure": {"cell": {"a": 6.079, "b": 6.837, "c": 3.275}, "sites": [["Ru", "2a", 0, 0, 0], ["Sb", "4g", 0.1828, 0.3598, 0]], "relaxed_in": "LAK", "starting_structure": "a measured one from the Crystallography Open Database"}, "notes_on_the_results": {"notes": ["Sound, from the elastic constants by VASP's LAK: in a polycrystal 4.96 km/s lengthwise and 3.03 in shear, from a bulk modulus of 104 GPa, a shear modulus of 77.3 GPa and a density of 8.41 g/cm³. Its acoustic impedance is 41.7 MRayl.", "The three waves' speeds in km/s are 4.98, 3.50 and 3.31 along a; 5.47, 3.50 and 2.37 along b; 4.63, 3.31 and 2.37 along c. Over all directions they range from 2.37 to 5.53.", "Debye temperature: 349 K, from a mean speed of 3.32 km/s, which is over the single crystal's directions and weights the slowest waves most.", "Cahill's model gives 0.71 W/(m K) at 300 K for the conductivity that its lattice would have as a glass, which is roughly the least that it could have.", "Slack's formula gives 27 W/(m K) at 300 K, for 6 atoms in the primitive cell and a Grüneisen parameter of 1.29, which is only guessed from Poisson's ratio, 0.20. No scattering of phonons was calculated."]}, "run_times": {"this_calculation": ["The learned potential PET-OMat, finite-difference Hessian to precondition DFT's relaxation, 6 runs (6 atoms): 8 to 10 s each on 4 vCPUs (AMD EPYC), summing to 54 s.", "VASP, LAK relaxation in a fixed cell for the elastic constants, 6 runs (6 atoms, 360 k-points, 3 steps): 3.3 to 8.9 min each on 16 vCPUs, summing to 29 min.", "Together these used 7.7 vCPU-hours."]}}